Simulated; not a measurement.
{"material": "amorphous SiO₂/largely crystalline HfO₂ with an oxide layer of Gd, at 10.9×10¹⁴ cations/cm²", "family": "thinner and thicker dipole layers between amorphous silica and largely crystalline hafnia", "design": {"dopant": "Gd", "codopant": null, "share": 50, "cations": 12}, "added_cations_1e14_per_cm2": {"Gd": 10.88}, "method": "Learned potentials made this structure. NEP89 quenched the two films, and PET-MAD relaxed them, and then, with every mass set to 25 u, melted the middle of the stack at 5000 K, held it at 3200 K for 4.5 ps, cooled it to 1400 K in 9 ps and then to 100 K, and relaxed it. r²SCAN in VASP at 420 eV (PAW, Γ point, dipole correction) then relaxed it for up to 12 steps, towards 0.12 eV/Å. Atoms tagged 0 stayed where the potentials put them, and those tagged 2 moved as one body. A threshold shift is the vacuum step of a blank, which is the same stack with a layer of HfO₂, less this stack's. The learned potential is poor for open 4f shells, so it melted Y in place of Gd, and only the DFT relaxation tells the two apart. There Gd is trivalent, with its 4f electrons held in the core, so their levels are left out of the gap. Our DFT code has no PAW file of Eu, Gd or Yb with 4f in the core, so VASP calculated these cells. The undoped ones are our DFT code's. The blank's layer has as many cations as this one. What HSE06 adds to the blank is taken from a blank with eight. No cell was tested for whether bonds still join the silica to the hafnia.", "check_against_measurements": "At this dose the method failed its check. With La, Al and Y, mean shifts from the blank were 0.37 V off, where predicting no shift gives 0.29, though the three came out in the measured order. From the stack with no layer, which wasn't the check's zero, they were 0.20 V off. The measured values were interpolated or scaled from other doses, and the other elements and quantities are unchecked at this one. Measured with Gd alone, in other stacks: about −0.35 V from a cap of unknown dose, though +0.11 V without the gate's silicon overlayer (Caraveo-Frescas et al., Applied Physics Letters, 2012).", "limits": "There is no silicon channel, gate metal or fixed charge, and the layer was put at the interface by hand. The potentials have no explicit long-range electrostatics. PET-MAD's energies favour large dipoles more than r²SCAN's do, so it probably exaggerates differences between layers. The slab's free faces can set its gap. The melt's height is fixed by an assumed volume for each oxide, which the added thickness mostly repeats.", "note": "This is one small glass. Its step scatters from glass to glass by 0.6 to 1.2 V, depending on the layer, so only the mean of many is a prediction. A state's shares are of its weight inside VASP's PAW spheres, and another division would give other shares.", "zero_of_the_shifts": "The blank only adds HfO₂ to HfO₂, which should shift nothing, yet its vacuum step lies 0.41 ± 0.05 V from that of the stack with no layer, for an unknown cause. So the zero of these shifts is unsure by about that much, and those from the blank were mostly more negative than the measured ones.", "threshold_shift_of_all_cells_V": {"mean": -0.701, "standard_error": 0.078, "cells": 128, "mean_from_the_stack_with_no_layer": -0.291}, "r2SCAN": {"vacuum_step_hafnia_less_silica_eV": -1.615, "slab_gap_eV": 4.431, "highest_filled_state_shares": {"O": 0.93, "Si": 0.0, "Hf": 0.04, "Gd": 0.03}, "lowest_empty_state_shares": {"O": 0.13, "Si": 0.0, "Hf": 0.86, "Gd": 0.01}, "threshold_shift_V": 0.469, "largest_force_left_eV_per_angstrom": 0.18, "dopants": {"Gd": {"effective_coordination_number": 5.3, "oxygen_bond_angstrom": 2.282, "share_of_its_oxygens_on_Si": 0.48, "share_of_its_oxygens_on_Hf": 0.57}}, "Si_O_Si_bridges": 38, "oxygens_on_one_Si": 20, "O_O_bonds": 0}, "structure_from_the_learned_potentials": {"cell_angstrom": [10.5, 10.5, 30.0], "elements": "O Si Si O O Si Si O O Si O O Si O O O O O Si O O O O O O O O O Si O O Si O O O Si Si O O O Si O O O Si O O Si O O Si Si Si O Si O O O O Si O O Si Si Si O Si Si O O O O O O Hf O Hf Hf O O O O Hf Hf O Hf O O O O O O Hf Hf O O Hf Hf O O Hf O O Hf Hf O O O O Hf Hf O O Hf O O Hf O O O O O Hf O O Hf O Hf O Hf O O O O Hf O O O Hf O O O O Hf O Gd O O Gd O Gd Gd O Gd O Gd Gd O O O O O Gd O Gd O Gd O Gd Gd O O O O", "tags": "011101000001011010001111010101010000000011110111101000111001010111011001112211222121221112221211221122122221111211211122121212111222221211221121111111111111111111111111111111", "positions_angstrom": [[0.079, 10.281, 7.358], [10.11, 4.267, 14.521], [2.748, 7.984, 13.677], [0.656, 3.582, 9.519], [1.404, 2.57, 7.154], [6.988, 3.138, 8.793], [5.028, 10.358, 6.722], [2.867, 2.865, 5.044], [10.083, 4.404, 7.378], [9.795, 4.608, 5.766], [2.537, 8.238, 8.126], [8.534, 3.163, 9.248], [1.362, 2.436, 5.533], [6.186, 1.899, 9.413], [3.833, 1.088, 10.164], [9.0, 10.304, 5.199], [7.869, 8.938, 12.179], [5.268, 10.115, 8.301], [1.043, 3.939, 7.954], [8.203, 4.44, 5.415], [8.806, 9.383, 9.464], [6.45, 4.531, 9.37], [9.791, 2.852, 11.549], [0.972, 8.88, 9.936], [4.459, 1.349, 6.419], [2.214, 10.377, 11.832], [0.972, 0.906, 5.142], [4.143, 8.304, 12.928], [0.024, 10.211, 5.72], [6.64, 7.501, 14.275], [4.045, 9.175, 6.189], [5.315, 5.113, 10.353], [6.815, 3.069, 7.198], [0.403, 8.743, 5.199], [2.076, 5.134, 7.559], [9.358, 0.05, 8.41], [3.682, 5.298, 7.781], [0.218, 3.483, 5.006], [10.279, 6.094, 5.316], [7.656, 1.917, 5.079], [3.268, 1.098, 11.682], [5.576, 9.63, 15.155], [5.468, 4.596, 17.149], [4.461, 0.995, 12.772], [0.621, 7.326, 5.939], [3.997, 5.257, 9.376], [5.713, 6.536, 10.995], [5.316, 0.544, 9.65], [5.977, 10.154, 10.754], [2.228, 7.192, 5.729], [1.179, 9.214, 11.498], [4.264, 2.882, 5.89], [7.805, 0.562, 5.944], [8.265, 0.832, 7.489], [9.852, 2.611, 9.966], [5.139, 4.19, 11.733], [10.163, 9.817, 11.866], [6.435, 10.212, 5.94], [4.238, 3.925, 7.147], [5.984, 8.151, 15.669], [4.31, 6.599, 7.027], [1.218, 6.359, 9.705], [3.308, 7.849, 6.738], [2.236, 3.605, 13.209], [1.195, 7.671, 8.826], [10.034, 1.095, 9.477], [7.058, 3.302, 5.627], [8.998, 8.848, 11.02], [9.494, 7.318, 11.305], [5.545, 3.432, 5.01], [0.199, 7.421, 7.524], [8.858, 3.217, 14.752], [9.576, 7.254, 21.43], [7.8, 5.91, 16.818], [4.164, 3.799, 23.468], [0.282, 3.802, 24.943], [6.337, 6.594, 18.032], [3.986, 5.206, 15.765], [5.58, 5.554, 22.986], [3.05, 5.549, 23.18], [2.724, 0.298, 24.991], [6.238, 2.292, 15.64], [6.828, 2.048, 24.569], [0.437, 5.766, 20.818], [8.301, 5.549, 23.181], [6.829, 9.047, 24.569], [2.156, 5.238, 20.062], [9.344, 9.232, 19.277], [6.554, 10.463, 20.22], [7.973, 7.297, 24.993], [5.533, 3.802, 24.941], [5.577, 2.052, 22.983], [7.11, 4.032, 16.133], [1.579, 9.046, 24.57], [9.769, 8.06, 15.377], [9.893, 3.822, 21.232], [1.579, 5.548, 24.571], [4.165, 7.299, 23.47], [1.305, 0.448, 17.245], [2.0, 2.454, 19.699], [1.578, 2.048, 24.569], [0.283, 0.302, 24.942], [5.925, 4.771, 14.512], [9.416, 3.799, 23.469], [9.415, 7.3, 23.469], [0.282, 7.303, 24.945], [0.328, 2.052, 22.985], [7.084, 5.131, 19.586], [6.903, 8.389, 16.988], [8.621, 3.848, 19.473], [5.619, 5.756, 20.858], [3.051, 9.048, 23.181], [4.608, 5.942, 19.123], [8.356, 0.43, 19.505], [7.974, 0.297, 24.992], [4.761, 3.842, 21.099], [0.726, 9.393, 16.016], [7.418, 2.37, 20.214], [2.723, 7.296, 24.993], [3.05, 2.05, 23.18], [8.47, 3.42, 17.53], [8.3, 9.049, 23.181], [5.552, 1.849, 20.74], [2.725, 3.798, 24.994], [1.388, 0.044, 20.568], [9.414, 0.3, 23.468], [6.445, 7.572, 19.878], [5.193, 9.002, 20.671], [3.901, 8.995, 19.152], [4.164, 0.299, 23.468], [5.532, 0.303, 24.942], [0.33, 5.553, 22.986], [8.301, 2.05, 23.179], [5.532, 7.302, 24.944], [0.018, 8.994, 20.827], [0.329, 9.052, 22.985], [9.478, 0.394, 21.351], [4.275, 0.315, 21.338], [6.829, 5.548, 24.57], [5.579, 9.052, 22.986], [4.356, 7.272, 21.422], [4.551, 1.898, 19.041], [7.975, 3.798, 24.993], [0.538, 1.882, 20.863], [9.919, 5.458, 19.1], [5.879, 9.713, 12.771], [1.323, 7.618, 20.285], [0.79, 3.207, 13.98], [2.817, 0.455, 19.0], [2.176, 9.062, 14.741], [5.092, 6.216, 12.962], [3.525, 3.913, 19.006], [0.06, 4.839, 15.938], [10.096, 1.926, 16.959], [7.323, 1.023, 13.5], [9.94, 6.512, 17.11], [9.434, 1.415, 13.241], [9.846, 0.448, 15.217], [2.434, 2.41, 12.126], [2.763, 5.123, 17.238], [4.926, 7.059, 16.359], [3.152, 6.536, 14.375], [5.587, 2.731, 13.494], [8.349, 0.711, 17.536], [7.252, 0.419, 15.741], [9.851, 1.996, 19.239], [2.713, 7.098, 18.742], [2.029, 4.961, 12.414], [8.783, 7.395, 13.584], [0.298, 5.395, 11.278], [3.456, 3.684, 14.318], [1.156, 7.945, 17.34], [9.718, 5.397, 13.42], [1.552, 7.943, 12.485]]}, "structure_after_r2SCAN": {"cell_angstrom": [10.5, 10.5, 30.0], "elements": "O Si Si O O Si Si O O Si O O Si O O O O O Si O O O O O O O O O Si O O Si O O O Si Si O O O Si O O O Si O O Si O O Si Si Si O Si O O O O Si O O Si Si Si O Si Si O O O O O O Hf O Hf Hf O O O O Hf Hf O Hf O O O O O O Hf Hf O O Hf Hf O O Hf O O Hf Hf O O O O Hf Hf O O Hf O O Hf O O O O O Hf O O Hf O Hf O Hf O O O O Hf O O O Hf O O O O Hf O Gd O O Gd O Gd Gd O Gd O Gd Gd O O O O O Gd O Gd O Gd O Gd Gd O O O O", "tags": "011101000001011010001111010101010000000011110111101000111001010111011001112211222121221112221211221122122221111211211122121212111222221211221121111111111111111111111111111111", "positions_angstrom": [[0.079, 10.281, 7.358], [9.955, 4.202, 14.4], [2.478, 8.136, 13.613], [0.645, 3.58, 9.511], [1.404, 2.57, 7.154], [6.982, 3.175, 8.779], [5.028, 10.358, 6.722], [2.867, 2.865, 5.044], [10.083, 4.404, 7.378], [9.795, 4.608, 5.766], [2.537, 8.238, 8.126], [8.53, 3.145, 9.194], [1.362, 2.436, 5.533], [6.111, 1.98, 9.388], [3.76, 1.118, 10.072], [9.0, 10.304, 5.199], [7.756, 9.03, 12.187], [5.268, 10.115, 8.301], [1.043, 3.939, 7.954], [8.203, 4.44, 5.415], [8.713, 9.406, 9.427], [6.517, 4.605, 9.349], [9.692, 2.893, 11.51], [0.872, 8.921, 9.852], [4.459, 1.349, 6.419], [2.022, 10.512, 11.697], [0.972, 0.906, 5.142], [3.847, 8.355, 12.781], [0.024, 10.211, 5.72], [6.241, 7.679, 14.159], [4.045, 9.175, 6.189], [5.352, 5.163, 10.306], [6.815, 3.069, 7.198], [0.403, 8.743, 5.199], [2.076, 5.134, 7.559], [9.358, 0.05, 8.41], [3.682, 5.298, 7.781], [0.218, 3.483, 5.006], [10.279, 6.094, 5.316], [7.656, 1.917, 5.079], [3.137, 1.18, 11.572], [5.176, 9.808, 15.096], [5.215, 4.746, 17.022], [4.282, 1.024, 12.7], [0.621, 7.326, 5.939], [4.024, 5.299, 9.358], [5.697, 6.576, 11.015], [5.269, 0.604, 9.607], [5.957, 10.266, 10.731], [2.228, 7.192, 5.729], [1.022, 9.312, 11.401], [4.264, 2.882, 5.89], [7.805, 0.562, 5.944], [8.265, 0.832, 7.489], [9.838, 2.618, 9.94], [5.07, 4.197, 11.619], [10.007, 9.883, 11.748], [6.435, 10.212, 5.94], [4.238, 3.925, 7.147], [5.633, 8.338, 15.557], [4.31, 6.599, 7.027], [1.21, 6.392, 9.716], [3.308, 7.849, 6.738], [2.122, 3.701, 13.097], [1.183, 7.687, 8.813], [10.038, 1.095, 9.478], [7.058, 3.302, 5.627], [8.839, 8.873, 10.988], [9.29, 7.332, 11.254], [5.545, 3.432, 5.01], [0.199, 7.421, 7.524], [8.672, 3.195, 14.592], [9.38, 7.579, 21.247], [7.593, 6.114, 16.577], [3.976, 4.118, 23.275], [0.094, 4.121, 24.75], [6.199, 6.841, 17.894], [3.749, 5.394, 15.696], [5.392, 5.873, 22.792], [2.862, 5.868, 22.987], [2.536, 0.617, 24.798], [6.052, 2.418, 15.555], [6.64, 2.367, 24.376], [0.23, 6.088, 20.644], [8.113, 5.868, 22.988], [6.641, 9.367, 24.376], [1.965, 5.553, 19.945], [9.184, 9.59, 19.1], [6.374, 10.771, 20.083], [7.785, 7.616, 24.799], [5.345, 4.121, 24.747], [5.389, 2.371, 22.79], [6.83, 4.188, 16.031], [1.391, 9.366, 24.377], [9.576, 8.147, 15.19], [9.698, 4.132, 21.068], [1.391, 5.867, 24.378], [3.977, 7.618, 23.277], [1.054, 0.609, 17.09], [1.784, 2.741, 19.494], [1.39, 2.367, 24.376], [0.095, 0.621, 24.749], [5.769, 4.924, 14.388], [9.228, 4.118, 23.276], [9.227, 7.62, 23.276], [0.094, 7.622, 24.752], [0.14, 2.372, 22.792], [6.921, 5.439, 19.427], [6.666, 8.61, 16.799], [8.433, 4.122, 19.324], [5.444, 6.07, 20.687], [2.863, 9.367, 22.988], [4.469, 6.217, 18.946], [8.17, 0.755, 19.371], [7.786, 0.617, 24.798], [4.588, 4.145, 20.944], [0.466, 9.547, 15.896], [7.226, 2.677, 20.074], [2.535, 7.615, 24.8], [2.862, 2.37, 22.986], [8.225, 3.697, 17.408], [8.112, 9.369, 22.987], [5.371, 2.136, 20.578], [2.537, 4.117, 24.801], [1.197, 0.357, 20.397], [9.226, 0.619, 23.274], [6.261, 7.868, 19.7], [5.023, 9.312, 20.504], [3.747, 9.295, 18.992], [3.976, 0.619, 23.275], [5.344, 0.622, 24.748], [0.142, 5.872, 22.793], [8.113, 2.369, 22.986], [5.344, 7.621, 24.751], [-0.168, 9.31, 20.646], [0.141, 9.371, 22.792], [9.297, 0.712, 21.184], [4.095, 0.613, 21.167], [6.641, 5.867, 24.377], [5.391, 9.371, 22.793], [4.18, 7.581, 21.231], [4.392, 2.174, 18.884], [7.787, 4.117, 24.8], [0.35, 2.18, 20.685], [9.726, 5.726, 18.932], [5.66, 9.695, 12.718], [1.118, 7.925, 20.121], [0.677, 3.245, 13.805], [2.628, 0.734, 18.774], [1.921, 9.274, 14.616], [4.648, 6.17, 12.824], [3.349, 4.189, 18.883], [-0.095, 4.578, 15.9], [9.9, 2.193, 16.763], [7.074, 1.054, 13.429], [9.859, 6.5, 16.848], [9.187, 1.314, 13.078], [9.583, 0.516, 15.124], [2.392, 2.556, 11.983], [2.49, 5.361, 17.108], [4.668, 7.226, 16.317], [2.829, 6.726, 14.397], [5.464, 2.763, 13.396], [8.11, 1.024, 17.426], [7.037, 0.48, 15.683], [9.655, 2.302, 19.08], [2.553, 7.393, 18.593], [1.974, 5.1, 12.342], [8.414, 7.354, 13.557], [0.14, 5.451, 11.236], [3.31, 3.857, 14.233], [0.923, 8.089, 17.171], [9.594, 5.441, 13.428], [1.317, 8.05, 12.41]]}, "run_times": ["melt and quench of 2 cells with the learned potential PET-MAD, 64 runs (174 atoms): 2,160 to 6,438 s each on 4 vCPUs (AMD EPYC, Intel Xeon).", "r²SCAN relaxation in VASP, 128 runs (174 atoms): 1,332 to 7,507 s each on 16 vCPUs (AMD EPYC, Intel Xeon).", "HSE06 single point in VASP, 4 runs (174 atoms): 1,498 to 1,744 s each on 16 vCPUs (AMD EPYC)."]}